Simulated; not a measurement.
{"material": "amorphous SiO₂/largely crystalline HfO₂ with an oxide layer of Tm", "family": "dipole layers between amorphous silica and largely crystalline hafnia", "design": {"dopant": "Tm", "codopant": null, "share": 50}, "added_cations_1e14_per_cm2": {"Tm": 7.26}, "method": "Learned potentials made this structure. NEP89 quenched the two films, and PET-MAD relaxed them, and then, with every mass set to 25 u, melted the middle of the stack at 5000 K, held it at 3200 K for 4.5 ps, cooled it to 1400 K in 9 ps and then to 100 K, and relaxed it. r²SCAN in our DFT code at 500 eV (PAW, Γ point, dipole correction) then relaxed it for up to 12 steps, towards 0.12 eV/Å. Atoms tagged 0 stayed where the potentials put them, and those tagged 2 moved as one body. The undoped stacks' and crystalline oxides' values were calculated beforehand in our DFT code, with the same PAW files. A threshold shift is the vacuum step of a blank, which is the same stack with a layer of HfO₂, less this stack's. The learned potential is poor for open 4f shells, so it melted Lu in place of Tm, and only the DFT relaxation tells the two apart. There Tm is trivalent, with its 4f electrons held in the core, so their levels are left out of the gap.", "check_against_measurements": "This method missed its check: for six elements, differences between mean shifts were 0.32 V off, where 0.25 was allowed and predicting no change gives 0.44. That supports a large change's direction, and not its size. The other quantities are unchecked. No measured shift was compared for Tm.", "limits": "There is no silicon channel, gate metal or fixed charge, and the layer was put at the interface by hand. The potentials have no explicit long-range electrostatics. PET-MAD's energies favour large dipoles more than r²SCAN's do, so it probably exaggerates differences between layers. The slab's free faces can set its gap. The melt's height is fixed by an assumed volume for each oxide, which the added thickness mostly repeats.", "note": "This is one small glass. Its step scatters from glass to glass by 0.6 to 1.2 V, depending on the layer, so only the mean of many is a prediction. A state's shares are as our DFT code divides it among the atoms, and another division would give other shares.", "caution": "Some of these results are doubtful; see the notes after them.", "zero_of_the_shifts": "The blank only adds HfO₂ to HfO₂, which should shift nothing, yet its vacuum step lies 0.26 ± 0.05 V from that of the stack with no layer, for an unknown cause. So the zero of these shifts is unsure by about that much, and those from the blank were mostly more negative than the measured ones.", "threshold_shift_of_all_cells_V": {"mean": -0.266, "standard_error": 0.083, "cells": 126, "mean_from_the_stack_with_no_layer": -0.01}, "r2SCAN": {"vacuum_step_hafnia_less_silica_eV": -1.853, "slab_gap_eV": 3.808, "highest_filled_state_shares": {"Si": 0.02, "O": 0.96, "Hf": 0.01, "Tm": 0.01}, "lowest_empty_state_shares": {"Si": 0.0, "O": 0.39, "Hf": 0.61, "Tm": 0.0}, "threshold_shift_V": 0.159, "largest_force_left_eV_per_angstrom": 0.116, "dopants": {"Tm": {"effective_coordination_number": 4.69, "oxygen_bond_angstrom": 2.183, "share_of_its_oxygens_on_Si": 0.62, "share_of_its_oxygens_on_Hf": 0.38}}, "Si_O_Si_bridges": 41, "oxygens_on_one_Si": 14, "O_O_bonds": 0}, "structure_from_the_learned_potentials": {"cell_angstrom": [10.5, 10.5, 29.0], "elements": "Si O O O O O Si O O O O O Si Si O Si O O O Si O O O Si O Si Si Si O O Si Si O Si Si Si O O O Si Si O Si O O Si O O O O O Si O Si O O O O Si O Si O Si O O O O O O O O O O O O O O O Hf Hf O O O O O Hf Hf Hf Hf O O O O O O O Hf O Hf Hf O Hf O Hf Hf O O O O O Hf O O O O O O Hf O O O Hf O O Hf Hf O Hf O O Hf O Hf Hf O Hf O O O O O O Hf Hf O O O Tm O Tm Tm O Tm Tm Tm O O Tm Tm O O O O O", "tags": "11011111001111111000010010000111011000100000100000101010101000101110011111122212122121211121221121222221222111211212211212111112221221221112221111111111111111111111", "positions_angstrom": [[3.879, 6.558, 12.031], [8.754, 4.16, 14.012], [5.498, 1.942, 7.712], [4.606, 10.164, 11.087], [3.324, 7.158, 13.441], [2.657, 6.371, 10.84], [2.599, 7.027, 9.297], [2.524, 4.083, 14.585], [8.62, 5.064, 6.612], [3.021, 6.167, 7.918], [0.504, 4.283, 12.573], [4.47, 5.103, 12.256], [4.826, 8.741, 10.321], [1.378, 4.991, 15.279], [1.215, 8.556, 12.465], [5.955, 4.883, 12.965], [6.67, 0.324, 14.449], [2.45, 4.68, 5.709], [6.457, 4.384, 7.941], [3.416, 8.642, 6.173], [3.221, 0.674, 7.352], [8.072, 5.787, 9.285], [1.993, 8.897, 6.969], [6.089, 3.212, 6.889], [6.917, 5.671, 11.882], [8.752, 9.887, 7.234], [2.376, 6.126, 6.403], [6.188, 8.374, 7.724], [5.011, 3.895, 5.886], [3.699, 1.672, 9.791], [9.543, 3.67, 12.643], [3.415, 0.841, 11.138], [9.232, 0.253, 5.934], [8.256, 5.564, 10.927], [9.021, 3.92, 15.607], [0.744, 7.982, 7.495], [3.233, 3.182, 7.704], [9.786, 8.64, 7.406], [1.072, 7.517, 9.032], [7.53, 5.58, 7.728], [8.826, 3.444, 6.513], [0.48, 1.343, 7.552], [0.002, 1.269, 5.992], [3.533, 9.895, 5.142], [8.715, 4.029, 11.278], [3.462, 3.5, 6.105], [7.404, 2.807, 6.042], [4.726, 8.61, 7.106], [8.807, 0.345, 8.553], [3.287, 2.171, 5.198], [4.955, 7.617, 11.456], [3.953, 1.818, 8.253], [2.259, 5.624, 16.558], [2.821, 0.724, 5.745], [9.508, 2.037, 12.747], [9.991, 2.781, 5.585], [1.932, 0.217, 11.127], [9.069, 2.975, 8.055], [0.842, 10.099, 12.197], [6.768, 6.92, 7.306], [9.789, 1.638, 8.612], [0.836, 6.633, 6.565], [9.089, 1.156, 11.418], [7.237, 9.408, 7.06], [3.516, 8.348, 9.45], [10.008, 1.793, 10.189], [8.539, 2.429, 16.131], [3.229, 7.18, 5.492], [1.272, 0.677, 5.231], [7.514, 1.025, 11.336], [5.856, 5.733, 14.394], [6.089, 8.677, 9.318], [9.061, 5.34, 20.216], [3.872, 5.378, 20.189], [9.043, 1.816, 20.152], [10.168, 5.331, 23.808], [2.111, 5.337, 23.848], [7.679, 3.589, 22.04], [2.553, 1.944, 18.302], [0.963, 0.081, 23.428], [6.17, 3.323, 13.174], [10.206, 3.58, 21.851], [2.112, 8.83, 23.848], [6.767, 6.989, 17.863], [4.913, 5.343, 23.789], [10.393, 0.222, 19.724], [3.544, 8.835, 22.313], [0.022, 3.55, 19.762], [2.549, 5.313, 18.559], [4.05, 6.899, 18.062], [4.914, 1.842, 23.791], [1.395, 3.616, 18.237], [10.205, 7.083, 21.852], [4.954, 7.087, 21.831], [1.108, 5.268, 20.062], [4.184, 10.417, 17.993], [8.796, 5.338, 22.336], [5.438, 8.087, 15.671], [8.796, 1.838, 22.335], [0.964, 7.083, 23.43], [7.682, 7.09, 22.04], [6.204, 0.091, 23.423], [4.913, 8.84, 23.787], [2.813, 8.777, 18.156], [0.965, 3.582, 23.43], [2.425, 0.083, 22.03], [4.953, 3.586, 21.835], [1.171, 0.301, 13.659], [1.553, 7.347, 18.78], [2.82, 8.465, 16.194], [6.206, 3.59, 23.423], [3.883, 8.791, 20.098], [9.4, 8.836, 20.08], [7.353, 5.34, 23.852], [1.506, 10.222, 18.618], [2.428, 3.586, 22.033], [10.169, 8.839, 23.807], [8.11, 8.729, 18.232], [6.625, 3.62, 18.146], [2.115, 1.832, 23.847], [9.144, 0.144, 18.119], [6.206, 7.09, 23.42], [3.864, 3.622, 18.262], [3.829, 0.095, 14.406], [5.295, 7.08, 19.613], [7.874, 5.269, 18.455], [9.22, 7.004, 18.246], [3.545, 1.835, 22.316], [7.356, 1.842, 23.858], [7.678, 0.092, 22.041], [5.242, 3.567, 19.684], [7.353, 8.842, 23.853], [3.544, 5.338, 22.315], [5.181, 0.077, 19.724], [2.425, 7.086, 22.028], [8.796, 8.841, 22.334], [9.156, 3.617, 18.332], [6.834, 0.486, 17.227], [1.1, 1.834, 19.906], [4.952, 0.088, 21.834], [10.173, 1.832, 23.804], [10.204, 0.079, 21.848], [10.425, 6.929, 19.819], [7.852, 1.978, 18.31], [0.87, 6.315, 14.483], [9.823, 10.221, 11.712], [0.126, 4.077, 15.806], [2.55, 1.944, 14.334], [8.269, 8.756, 16.216], [5.989, 1.347, 12.734], [8.299, 0.357, 15.638], [9.363, 6.57, 11.497], [3.989, 6.544, 15.487], [0.702, 6.382, 12.377], [2.425, 9.054, 14.244], [3.783, 1.75, 12.388], [2.505, 1.596, 16.414], [7.214, 6.964, 15.629], [5.164, 10.146, 15.936], [8.187, 5.136, 16.342], [3.856, 1.757, 20.107], [6.374, 5.382, 19.897], [6.384, 1.705, 19.741], [6.48, 8.944, 19.522]]}, "structure_after_r2SCAN": {"cell_angstrom": [10.5, 10.5, 29.0], "elements": "Si O O O O O Si O O O O O Si Si O Si O O O Si O O O Si O Si Si Si O O Si Si O Si Si Si O O O Si Si O Si O O Si O O O O O Si O Si O O O O Si O Si O Si O O O O O O O O O O O O O O O Hf Hf O O O O O Hf Hf Hf Hf O O O O O O O Hf O Hf Hf O Hf O Hf Hf O O O O O Hf O O O O O O Hf O O O Hf O O Hf Hf O Hf O O Hf O Hf Hf O Hf O O O O O O Hf Hf O O O Tm O Tm Tm O Tm Tm Tm O O Tm Tm O O O O O", "tags": "11011111001111111000010010000111011000100000100000101010101000101110011111122212122121211121221121222221222111211212211212111112221221221112221111111111111111111111", "positions_angstrom": [[4.118, 6.391, 11.912], [9.203, 4.042, 13.748], [5.498, 1.942, 7.712], [4.699, 10.142, 11.034], [3.594, 6.922, 13.352], [2.843, 6.261, 10.768], [2.641, 7.018, 9.283], [3.063, 3.934, 14.33], [8.62, 5.064, 6.612], [3.021, 6.167, 7.918], [0.858, 4.039, 12.206], [4.757, 4.948, 12.056], [4.891, 8.701, 10.298], [1.878, 4.752, 15.057], [1.465, 8.379, 12.409], [6.223, 4.622, 12.77], [7.131, 0.076, 14.174], [2.45, 4.68, 5.709], [6.457, 4.384, 7.941], [3.416, 8.642, 6.173], [3.221, 0.674, 7.352], [8.183, 5.78, 9.226], [1.993, 8.897, 6.969], [6.089, 3.212, 6.889], [7.183, 5.51, 11.784], [8.752, 9.887, 7.234], [2.376, 6.126, 6.403], [6.188, 8.374, 7.724], [5.011, 3.895, 5.886], [3.706, 1.652, 9.783], [9.876, 3.485, 12.344], [3.484, 0.798, 11.111], [9.232, 0.253, 5.934], [8.492, 5.453, 10.813], [9.606, 3.577, 15.262], [0.744, 7.982, 7.495], [3.233, 3.182, 7.704], [9.786, 8.64, 7.406], [1.113, 7.517, 9.039], [7.53, 5.58, 7.728], [8.826, 3.444, 6.513], [0.48, 1.343, 7.552], [0.002, 1.269, 5.992], [3.533, 9.895, 5.142], [8.986, 3.905, 11.042], [3.462, 3.5, 6.105], [7.404, 2.807, 6.042], [4.726, 8.61, 7.106], [8.807, 0.345, 8.553], [3.287, 2.171, 5.198], [5.12, 7.543, 11.381], [3.953, 1.818, 8.253], [2.736, 5.4, 16.331], [2.821, 0.724, 5.745], [9.707, 1.872, 12.619], [9.991, 2.781, 5.585], [2.028, 0.127, 11.154], [9.069, 2.975, 8.055], [1.014, 9.91, 12.221], [6.768, 6.92, 7.306], [9.789, 1.638, 8.612], [0.836, 6.633, 6.565], [9.249, 0.93, 11.353], [7.237, 9.408, 7.06], [3.548, 8.34, 9.476], [10.165, 1.629, 10.162], [9.126, 2.076, 15.743], [3.229, 7.18, 5.492], [1.272, 0.677, 5.231], [7.689, 0.779, 11.219], [6.251, 5.384, 14.239], [6.146, 8.685, 9.303], [9.903, 4.94, 19.84], [4.721, 4.992, 19.818], [9.882, 1.433, 19.774], [11.081, 4.93, 23.438], [3.024, 4.936, 23.477], [8.592, 3.188, 21.669], [3.389, 1.518, 18.036], [1.876, -0.319, 23.058], [6.432, 3.061, 12.904], [11.118, 3.18, 21.48], [3.025, 8.43, 23.477], [7.536, 6.625, 17.501], [5.826, 4.942, 23.419], [11.18, -0.169, 19.356], [4.456, 8.435, 21.942], [0.83, 3.15, 19.363], [3.334, 4.904, 18.233], [4.819, 6.493, 17.668], [5.827, 1.442, 23.42], [2.214, 3.192, 17.868], [11.118, 6.682, 21.481], [5.867, 6.687, 21.46], [1.908, 4.872, 19.676], [4.941, 10.123, 17.734], [9.709, 4.938, 21.965], [6.146, 7.812, 15.358], [9.708, 1.438, 21.964], [1.876, 6.683, 23.059], [8.594, 6.69, 21.669], [7.117, -0.31, 23.052], [5.826, 8.44, 23.416], [3.618, 8.433, 17.939], [1.878, 3.182, 23.059], [3.338, -0.318, 21.659], [5.866, 3.185, 21.464], [1.342, 0.073, 13.712], [2.396, 7.016, 18.57], [3.597, 8.275, 15.962], [7.118, 3.189, 23.052], [4.768, 8.39, 19.746], [10.215, 8.456, 19.728], [8.266, 4.94, 23.482], [2.298, 9.855, 18.284], [3.34, 3.185, 21.662], [11.081, 8.438, 23.436], [8.895, 8.39, 17.782], [7.43, 3.239, 17.802], [3.028, 1.432, 23.477], [9.959, -0.239, 17.732], [7.118, 6.69, 23.049], [4.67, 3.234, 17.911], [4.328, -0.213, 13.971], [6.133, 6.688, 19.204], [8.681, 4.898, 18.11], [10.012, 6.658, 17.856], [4.458, 1.435, 21.945], [8.269, 1.441, 23.487], [8.59, -0.308, 21.67], [6.07, 3.193, 19.316], [8.266, 8.441, 23.483], [4.456, 4.937, 21.944], [6.095, -0.297, 19.364], [3.338, 6.685, 21.658], [9.708, 8.441, 21.963], [9.955, 3.228, 17.931], [7.59, 0.036, 16.911], [1.924, 1.436, 19.568], [5.865, -0.312, 21.464], [11.086, 1.432, 23.433], [11.116, -0.322, 21.478], [11.21, 6.559, 19.438], [8.648, 1.574, 17.905], [1.14, 6.002, 14.356], [9.976, 10.013, 11.768], [0.742, 3.587, 15.392], [2.826, 1.812, 14.212], [8.997, 8.402, 15.768], [6.111, 1.041, 12.593], [8.916, 0.011, 15.1], [9.604, 6.43, 11.429], [4.577, 6.325, 15.315], [0.977, 6.176, 12.259], [2.81, 8.875, 14.118], [3.889, 1.726, 12.324], [3.322, 1.171, 16.133], [7.861, 6.606, 15.222], [5.674, 9.855, 15.605], [8.876, 4.803, 16.052], [4.725, 1.387, 19.778], [7.208, 5.012, 19.547], [7.243, 1.334, 19.391], [7.325, 8.559, 19.15]]}, "notes_on_the_results": {"known_limit": "Where our DFT code holds a lanthanide's 4f shell in the core, it uses pslibrary's PAW files with an added f projector. That projector was set by agreement with VASP, so a repeat in VASP isn't wholly independent. "}, "run_times": ["melt and quench of 2 cells with the learned potential PET-MAD, 64 runs (164 atoms): 2,026 to 4,630 s each on 4 vCPUs (AMD EPYC, Intel Xeon).", "r²SCAN relaxation in our DFT code, 127 runs (164 atoms): 117 to 1,345 s each on 16 vCPUs (AMD EPYC, Intel Xeon).", "HSE06 single point in our DFT code, 4 runs (164 atoms): 503 to 930 s each on 16 vCPUs (AMD EPYC, Intel Xeon)."]}